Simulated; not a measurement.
{"formula": "CaRh2Ge2", "space_group": "I4/mmm", "property": "electron–phonon coupling and superconductivity", "method": {"name": "Harmonic phonons and their coupling to the electrons by linear response in r²SCAN, without spin–orbit coupling, and then the isotropic Eliashberg equations, with an assumed μ* of 0.13, the conventional value (arXiv:cond-mat/9604124), which we take at the phonons' root mean square energy", "program": "dft", "known_error": "In our tests on 39 superconductors it gave 0.3 to 5.5 times the measured transition temperature, and typically 1.3 times, on 20 its λ was typically 1.5 times the value inferred from experiment, and a few metals that hardly superconduct, or don't, got transitions of up to 12 K."}, "notes": ["The mesh of phonons stands for a supercell 12 Å wide. The electrons' smearing of 0.4 eV, with which the phonons were calculated, can hide a weak charge-density wave. For the sums over the Fermi surface, the phonons and their coupling were interpolated onto a much denser mesh.", "A transition temperature of zero means that none was found down to 0.1 K."], "structure": {"cell": {"a": 4.143, "c": 10.41}, "sites": [["Ca", "2a", 0, 0, 0], ["Rh", "4d", 0, 0.5, 0.25], ["Ge", "4e", 0, 0, 0.3733]], "relaxed_in": "r²SCAN", "starting_structure": "a calculated one from the Materials Project"}, "values": {"electron_phonon_coupling_lambda": 0.21, "lambda_by_the_element_that_moves": {"Ca": 0.04, "Rh": 0.09, "Ge": 0.08}, "three_lowest_branches_share_of_lambda_percent": 36, "most_strongly_coupled_share_of_the_zone_that_gives_half_of_lambda_percent": 44, "superconducting_temperature_K": 0.0, "superconducting_temperature_at_other_mu_star_K": {"0.10": 0, "0.16": 0}, "superconducting_temperature_anisotropic_K": 0.0, "sommerfeld_coefficient_with_phonon_enhancement_mJ_per_K2_per_mol_of_formula_units": 3.8, "states_of_both_spins_at_fermi_level_per_eV_per_atom": 0.27, "plasma_energy_eV": 4.3, "root_mean_square_fermi_speed_1e6_m_per_s": 0.7, "coupling_weighted_logarithmic_mean_phonon_energy_meV": 17, "coupling_weighted_root_mean_square_phonon_energy_meV": 20, "lambda_times_mean_square_phonon_energy_meV2": 87, "phonon_energy_below_which_half_of_lambda_lies_meV": 18, "highest_phonon_energy_meV": 33}, "ground_state": {"method": "r²SCAN", "program": "dft", "energy_above_hull_meV_per_atom": 0, "magnetic_order": "none"}, "notes_on_the_results": {"notes": ["With an eighth of the points on the mesh for the Fermi surface, λ comes out within 1%. The full mesh's density of states is within 3% of the converged one. The phonons' own mesh wasn't refined. At q = (0.5, 0, 0.5) in the reciprocal axes of the cell that is given, where a distortion would double the primitive cell, the phonons are merely interpolated, so an instability there could be missed."]}, "run_times": {"this_property": ["r²SCAN single point, 2 runs (5 atoms): 4 s (128 k-points) and 11 s (972 k-points) on 4 vCPUs (AMD EPYC).", "r²SCAN relaxation (5 atoms, 512 k-points, 5 steps): 10 s on 4 vCPUs (AMD EPYC).", "r²SCAN DFPT electron–phonon coupling with its ground state, Boltzmann resistivity and Eliashberg equations (5 atoms, 432 k-points, 16-point q-mesh, 8,192-point fine k- and q-mesh): 43 min on 16 vCPUs (AMD EPYC).", "Together these used 12 vCPU-hours."]}}